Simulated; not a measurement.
{"formula": "NiPS3", "space_group": "C2/m", "property": "refractive index and optical absorption", "method": {"name": "r²SCAN+rVV10 by independent particles, moved to HSE06's gap, without excitons, local fields, phonons or spin–orbit coupling", "program": "dft", "known_error": "We have no test on magnets, and in our tests on 54 other crystals with direct gaps over 1.2 eV, it missed the refractive index measured below the gap by 3% on average."}, "notes": ["In a magnet one shift for all transitions is crude, and those within an ion's own shell, which colour many such crystals, are missing. Local fields would lower the index and the absorption most for light polarised perpendicular to its layers. In our tests on four layered semiconductors, that index less the one within the layers was 0.2 to 0.6 too high, so a large birefringence may be half the real one, and a small one many times too small or of the wrong sign.", "HSE06 can open a false gap in a magnetic chalcogenide, pnictide or intermetallic compound of V, Cr, Fe, Co or Ni that is really a metal, or make a real gap far too wide: in one of our tests three times the measured one.", "The onsets share the error of HSE06's gap. In our tests on 44 magnetic insulators of 3d metals, HSE06 missed the measured gap, mostly an edge of absorption, by 0.7 eV on average, and was usually too wide.", "The remaining notes are on the crystal's structure and ground state.", "Without a U, the gap in r²SCAN+rVV10 of a compound with moments on an open d shell can be several times too narrow.", "r²SCAN+rVV10 can choose the wrong magnetic order, or give one to a crystal that really has none."], "structure": {"cell": {"a": 5.806, "b": 10.053, "c": 6.628, "beta": 106.89}, "sites": [["Ni", "4g", 0, 0.1666, 0], ["P", "4i", 0.4423, 0, 0.8295], ["S", "4i", 0.2385, 0, 0.241], ["S", "8j", 0.2516, 0.3288, 0.2403]], "relaxed_in": "r²SCAN+rVV10", "starting_structure": "a calculated one from the Materials Project"}, "values": {"refractive_index_at_long_wavelengths": 2.65, "electronic_permittivity": 7.03, "refractive_index_at_589_nm": 2.87, "refractive_index_at_589_nm_by_polarisation": {"perpendicular to the ab plane": 2.44, "along b": 3.04, "along a": 3.07}, "birefringence_at_long_wavelengths": 0.478, "birefringence_at_589_nm": 0.632, "abbe_number": 8.0, "onset_of_direct_absorption_at_1_per_μm_eV": 3.02, "onset_above_band_gap_eV": 0.08, "onset_of_direct_absorption_at_10_per_μm_eV": 3.12, "direct_absorption_at_589_nm_per_μm": 0, "efficiency_of_an_ideal_solar_cell_0.5_μm_thick_by_direct_absorption_percent": 4.2}, "ground_state": {"method": "r²SCAN+rVV10", "program": "dft", "energy_above_hull_meV_per_atom": 0, "magnetic_order": "antiferromagnetic"}, "notes_on_the_results": {"notes": ["Every transition is moved up by 1.37 eV, which makes the least direct gap 3.01 eV, as in HSE06. The band gap in HSE06 is 2.94 eV, and without phonons nothing is absorbed between the two.", "The transition across r²SCAN+rVV10's least direct gap is weak: its Kane energy 2|p|²/m is 0.20 eV, as a mean over polarisations. The first transition at that point whose mean Kane energy is 1 eV or more lies 2.32 eV higher.", "Some polarisation reaches 1 per μm at 3.01 eV, and at 3.09 eV all of them do, a spread of 0.08 eV.", "Up to 10 eV, the mean ε₂, smoothed, has peaks of 11 at 3.4 eV and 9.0 at 8.0 eV.", "Sunlight (AM1.5G) offers 2.2 mA/cm² above the band gap of 2.94 eV, of which a film 500 nm thick on a mirror, with no reflection at its front, absorbs 1.7. With only the radiative loss of a perfect absorber with that gap, a film's efficiency would be 4.2%."]}, "run_times": {"this_property": ["HSE06 single point with band energies (20 atoms, 18 k-points, bands at 7 k-points, spin-polarised): 4.4 min on 16 vCPUs (AMD EPYC).", "r²SCAN+rVV10 single point with independent-particle optics, 2 runs (20 atoms, 96 k-points, spin-polarised): 27 s (1 k-point for the optics, 52 empty bands) and 13 min (93 empty bands) on 16 vCPUs.", "Together these used 4.8 vCPU-hours."]}}